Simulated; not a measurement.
{"formula": "Cs4La3NpS8", "space_group": "R-3m", "property": "magnetic ordering temperature, exchange couplings and magnons", "method": {"name": "r²SCAN+rVV10 fit to collinear orders' energies, with a classical Monte Carlo", "program": "The DFT code and UppASD 6.0.2", "known_error": "Our tests had too few crystals with such spins to give its error."}, "notes": ["These values belong to the calculated collinear order, which may well not be the real one, and another order would have others.", "The couplings are from the energies of collinear orders, with the relaxed crystal held. 6 runs were made, in cells of up to 32 atoms. The k-meshes have 18 to 25 points.", "The Curie–Weiss temperature is much rougher than an ordering temperature, and can have the wrong sign where couplings compete.", "With the same couplings, quantum spins S would have mean-field and Curie–Weiss temperatures (S + 1)/S times as large as these classical ones.", "The remaining notes are on the crystal's structure and ground state.", "A partly filled 5f shell has several states in r²SCAN, and a calculation can end in one that is up to 0.1 eV per atom above the lowest, with another gap and another ranking of the magnetic orders.", "The ground state's moments on neptunium are the spins alone, without the orbital moments that spin–orbit coupling brings. The real moments on neptunium, and their order, may be quite different, or they may vanish.", "r²SCAN puts the filled 5f levels of neptunium too high and the empty ones too low, so the real gap may be much wider than r²SCAN's.", "With spin–orbit coupling a gap in r²SCAN+rVV10 is usually too narrow, so it needn't be nearer the real one than the gap without.", "r²SCAN+rVV10 can choose the wrong magnetic order, or give one to a crystal that really has none."], "caution": "Some of these results are doubtful; see the notes after them.", "values": {"curie_temperature_K": null}, "structure": {"cell": {"a": 8.56, "c": 24.082}, "sites": [["Cs", "3a", 0, 0, 0], ["Cs", "9e", 0.5, 0, 0], ["La", "9d", 0.5, 0, 0.5], ["Np", "3b", 0, 0, 0.5], ["S", "6c", 0, 0, 0.2301], ["S", "18h", 0.1638, 0.8362, 0.5625]], "relaxed_in": "r²SCAN+rVV10", "starting_structure": "a calculated one from the Alexandria database"}, "ground_state": {"method": "r²SCAN+rVV10", "program": "dft", "energy_above_hull_meV_per_atom": 2, "magnetic_order": "ferromagnetic", "kind_of_order_is_decided_in_this_method": false}, "notes_on_the_results": {"notes": ["The fit is too poor for any of the figures below to be given as a value. Such a misfit comes from couplings of more than two spins, from orbitals that are filled differently in different orders, or from longer couplings than could be fitted.", "They are fitted to E = −Σ J e·e over pairs of unit vectors, so a positive J favours parallel spins. There are 2 couplings, out to 9.4 Å, which take in those of longer bonds. Of the couplings, 1 is too small to tell from none, and taken as none. The fit misses the energies by 5.6 meV per spin, where those energies span 16 meV per spin. The spins are Np 4.0 μB, by the orders' net moments. Spin–orbit coupling is left out, and the functional describes the f moments of Np badly, so what follows may be far from the truth.", "The chief couplings in meV, each with the first atom's number of such neighbours: Np–Np −2.11 (6 at 8.56 Å).", "All of one atom's couplings add up to: Np −12.7 meV.", "Cooled in UppASD, the model ends in a spiral or canted state, 9.5 meV per spin below this order. In that state the Np–Np pairs at 8.56 Å that are parallel in this order have a mean cosine of −0.50. The gain is under twice what the fit misses its own energies by, so it doesn't show which state is really lower.", "In a classical Monte Carlo (UppASD) the cooled state orders at 7.7 K, against 25 K in mean field. That state isn't the collinear order that was calculated. In one direction its order has next to no stiffness, since its layers or chains are hardly coupled or since couplings cancel, and a lone layer or chain of such spins never quite orders. So the Monte Carlo's figure is only an estimate: the temperature at which the order spreads across the finite sample that was simulated, or across one of its layers. Whether and where the real crystal orders would depend on its anisotropy and on quantum fluctuations, which are left out. The Curie–Weiss temperature is −49 K for these classical spins.", "The remaining notes are on the crystal's structure and ground state.", "The magnetic order is undecided, since the lowest states are too close to rank with confidence.", "The gap depends on the order: in r²SCAN+rVV10 and on the same k-points, another state, with opposed spins and no net moment, has a gap that is 0.08 eV wider."]}, "run_times": {"this_property": ["r²SCAN+rVV10 single point, 6 runs (32 atoms, spin-polarised): from 48 s (25 k-points) to 20 min (24 k-points) on 16 vCPUs, summing to 48 min.", "UppASD, classical Heisenberg Monte Carlo temperature scan with the model's ground state (1 spin and 3 couplings per cell, supercells of some thousands of spins): 44 s on 16 vCPUs (Intel Xeon).", "Together these used 13 vCPU-hours."]}}